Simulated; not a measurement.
{"step": "CH3NH2* → CH3* + NH2*", "face": "Ni₂Al₃(10-11)", "about": "Part of a network of reactions for the thermal atomic layer deposition of Ni2Al3 on itself. The slab was cut from the crystal at rev-vdW-DF2's lattice (a = 4.023, c = 4.895 Å), and is 8.5 Å thick, with its lowest 56% of atoms held and Al outermost. In rev-vdW-DF2 it had the lowest surface energy of 27 endings of 9 low-index faces that aren't polar, each in its smallest cell, at chemical potentials midway between those of the film's equilibria with its two neighbouring solids. In rev-vdW-DF2's tests of this slab with Cl, CO and an adatom, a finer k-mesh than the energies' moved an energy of adsorption by up to 0.01 eV (0.9%), a wider cell (where the site was the same) by 0.01 eV (0.9%), and more held layers by 0.04 eV (2.9%), where the percentages are of those energies' mean size.", "method": "Plane-wave PAW DFT in our DFT code. rev-vdW-DF2 made the structures and vibrations, from starts that learned potentials proposed, and r²SCAN+rVV10, optB88-vdW and RPBE are single points on those structures. optB88-vdW is close kin to rev-vdW-DF2, so their agreement shows little, and RPBE has no dispersion, so it binds large fragments too weakly. A star marks what is adsorbed. Each fragment is alone in its cell on a clean face, where a film that grows is crowded and rough. Energies are electronic, with no zero-point energy unless they say so. The slab is Al60Ni30, with its lowest 50 atoms held, in a cell of 1.21 nm² by 25 Å, with a dipole correction. Its k-mesh is 2×2 shifted for structures and 3×3 for energies, which are extrapolated from a Gaussian smearing of 0.2 eV. Each energy had a search for lower electronic states. rev-vdW-DF2's also tested for a magnet, and the other methods have spin only where it found one. Wavenumbers are with the slab held still, so by the reduced mass the stretch of a bond to one of its atoms is too low, by up to about half where that atom is much the lighter. Reactants and products are each at their lowest found, and apart, from runs that aren't among those timed here. Free molecules and solids were relaxed in rev-vdW-DF2 too, in cells and meshes of their own, and each method has one cutoff for them and the slab. Atoms count as bonded within 1.22 times the sum of their covalent radii plus 0.1 Å, and hollows of different stacking aren't told apart.", "search": "The learned potential PET-MAD began 18 scans and 40 guesses with the bonds half made, and refined the lowest, which it also tried at 24 other places. Another learned potential climbed from 32 copies of the lowest tops. DFT tried 4 of the lowest paths, and a lower one may exist. Moves between sites and conformers are taken to be faster than the step. One calculator jumped between all these structures, which is the likely cause of any warning on its trajectory's energy.", "known_errors": ["Against 15 barriers of small molecules on Ru, Rh, Ir and NiAl, derived from measurements (three are those of functionals that match molecular beams, one of them RPBE), the mean absolute error was 0.41 eV (46% of the mean size) in rev-vdW-DF2, 0.50 (55%) in r²SCAN+rVV10, 0.35 (39%) in optB88-vdW and 0.16 (18%) in RPBE. On average rev-vdW-DF2 put the 7 from the gas 0.56 eV (77%) too low, the 5 splittings on the surface 0.29 eV (31%) too low and the 3 recombinations 0.28 eV (22%) too high. In rev-vdW-DF2, 29 differences between them of over 0.2 eV (0.87 on average) were 58% off, and 86% had the right sign. So rev-vdW-DF2 missed our pass mark (0.2 eV and 25%, with differences under 50% off and 85% right in sign). RPBE met it. Trends between faces are barely tested. No measured case had a halogen, a precursor or a large ligand, or was on Mo or a silicide.", "A random 162 steps were searched again on PET-MAD alone, about three times as hard and from another seed. In rev-vdW-DF2 its top was over 0.1 eV lower (about 14% of a typical barrier) in 24, and that much higher in 11. Only 10 of the lower ones were converged saddles that lead to the products, and those were at most 0.5 eV lower.", "As a test of the program alone, VASP made r²SCAN+rVV10 single points on the same structures for 1099 steps of smaller fragments without spin. Its barriers differed from our DFT code's by a mean 0.004 eV (0.6% of their mean size), and by at most 0.03."], "outcome": "The top is a saddle that was converged on DFT's forces, with a negative curvature along its mode. DFT relaxations from its two sides gave the structures before and after it. Those could stop at 0.05 eV/Å, so either may be a shelf and no true minimum.", "top_above_the_reactants_eV": {"rev-vdW-DF2": 1.7, "r²SCAN+rVV10": 1.65, "optB88-vdW": 1.61, "RPBE": 1.61, "range": "0.09 eV, 5% of their mean size (0.09 eV without RPBE)"}, "top_above_the_free_molecule_eV": {"rev-vdW-DF2": 0.39, "r²SCAN+rVV10": 0.24, "optB88-vdW": 0.29, "RPBE": 0.8, "range": "0.56 eV, 130% of their mean size (0.15 eV without RPBE)", "signs": "agree"}, "reaction_energy_eV": {"rev-vdW-DF2": -1.54, "r²SCAN+rVV10": -1.66, "optB88-vdW": -1.63, "RPBE": -1.55, "range": "0.12 eV, 8% of their mean size (0.12 eV without RPBE)", "signs": "agree"}, "rates": {"about": "By transition-state theory, at kT/h over the highest in free energy of the top and the two sides, with no tunnelling, diffusion or count of equivalent paths. Where two fragments meet, a constant is per site, and is to be multiplied by both coverages. The adsorbate's atoms vibrate harmonically on a rigid slab, with imaginary modes and those under 50 cm⁻¹ raised to that, which understates the entropy of what is loosely bound.", "°C": [200, 300, 400], "forward": {"rev-vdW-DF2_zero_point_change_to_the_top_eV": -0.21, "rev-vdW-DF2_prefactor_over_the_top_at_300_°C_per_s": "4.3e+13", "log10_rate_constant_per_s": {"rev-vdW-DF2": [-2.4, 0.5, 2.6], "r²SCAN+rVV10": [-1.9, 0.9, 2.9], "optB88-vdW": [-1.5, 1.3, 3.2], "RPBE": [-1.5, 1.3, 3.3], "range": [0.9, 0.8, 0.7], "range_without_RPBE": [0.9, 0.8, 0.6]}}, "backward": {"rev-vdW-DF2_zero_point_change_to_the_top_eV": -0.06, "rev-vdW-DF2_prefactor_over_the_top_at_300_°C_per_s": "5.0e+13", "log10_rate_constant_per_s": {"rev-vdW-DF2": [-20.2, -14.2, -10.0], "r²SCAN+rVV10": [-21.0, -14.9, -10.6], "optB88-vdW": [-20.3, -14.3, -10.1], "RPBE": [-19.3, -13.5, -9.4], "range": [1.7, 1.4, 1.2], "range_without_RPBE": [0.8, 0.7, 0.6]}}, "from_the_gas": {"about": "Of an ideal gas that is trapped at every collision, and then either leaves or takes this step, on 15 sites a nm².", "collisions_per_site_and_s_at_10_Pa": [14000.0, 13000.0, 12000.0], "log10_chance_per_collision": {"rev-vdW-DF2": [-5.9, -5.2, -4.6], "r²SCAN+rVV10": [-4.3, -3.9, -3.5], "optB88-vdW": [-4.9, -4.3, -3.9], "RPBE": [-10.3, -8.8, -7.7], "range": [6.0, 4.9, 4.2], "range_without_RPBE": [1.6, 1.3, 1.1]}}}, "in_rev-vdW-DF2": {"apart": {"CH3NH2*": "N to 1 Al", "CH3*": "C to 1 Al", "NH2*": "N to 2 Al"}, "along_the_path": {"before": {"eV_against_the_top_on_the_structures_mesh": -1.72, "parting_C1–N5_Å": 1.49, "bonded": "N to 1 Al"}, "top": {"eV_against_the_top_on_the_structures_mesh": 0.0, "parting_C1–N5_Å": 2.27, "bonded": "N to 1 Al"}, "after": {"eV_against_the_top_on_the_structures_mesh": -2.37, "parting_C1–N5_Å": 2.94, "bonded": "C to 1 Al; N to 2 Al"}}, "at_the_top": {"bonds_to_the_slab_Å": {"N5–Al(s)": [1.93]}, "own_bonds_Å": {"C1–H2": 1.09, "C1–H3": 1.09, "C1–H4": 1.09, "N5–H6": 1.02, "N5–H7": 1.02}, "bader_charge_e": -0.62, "bader_charges_e": {"C1": -0.08, "H2": 0.02, "H3": 0.02, "H4": 0.03, "N5": -1.34, "H6": 0.37, "H7": 0.37}, "work_function_eV": {"clean": 3.87, "with_it": 3.62}, "moment_of_the_cell_μB": 0.79, "largest_move_of_a_slab_atom_Å": 0.41, "wavenumbers_cm-1": "551i 48 80 100 115 181 414 514 521 601 634 682 812 1364 1366 1481 3001 3164 3167 3392 3499", "structure_Å": "C1 0.00 0.00 3.38; H2 -0.06 0.56 4.31; H3 0.99 -0.23 3.00; H4 -0.79 -0.71 3.16; N5 -0.58 1.64 1.93; H6 0.16 2.21 2.34; H7 -1.45 1.75 2.45; Al(s) -0.48 0.76 0.21"}}, "notes": ["No barrier was sought between the gas and its adsorbed state."], "run_times": ["a search for a fragment's poses with the learned potential PET-MAD (97 atoms): 184 s on 16 vCPUs (AMD EPYC).", "a search for a step's saddles with the learned potential PET-MAD (97 atoms): 1,501 s on 16 vCPUs (AMD EPYC).", "rev-vdW-DF2 search for a saddle and its ends in our DFT code, with the learned potential PET-MAD choosing the steps, 3 runs (97 atoms): 532 to 1,018 s each on 16 vCPUs (AMD EPYC, Intel Xeon).", "rev-vdW-DF2 relaxation of a slab in our DFT code (90 atoms): 31 s on 16 vCPUs (AMD EPYC).", "rev-vdW-DF2 single point on a slab in our DFT code, with a search for lower electronic states, 4 runs (90 to 97 atoms): 43 to 1,002 s each on 16 vCPUs (AMD EPYC, Intel Xeon).", "r²SCAN+rVV10 single point on a slab in our DFT code, with a search for lower electronic states, 3 runs (90 to 97 atoms): 135 to 461 s each on 16 vCPUs (AMD EPYC).", "optB88-vdW single point on a slab in our DFT code, with a search for lower electronic states, 3 runs (90 to 97 atoms): 32 to 414 s each on 16 vCPUs (AMD EPYC, Intel Xeon).", "RPBE single point on a slab in our DFT code, with a search for lower electronic states, 3 runs (90 to 97 atoms): 42 to 301 s each on 16 vCPUs (AMD EPYC, Intel Xeon).", "searches for saddles and their ends with a learned potential, and not DFT (97 atoms): 13 s on one shared H100.", "rev-vdW-DF2 force constants of an adsorbate by finite differences in our DFT code, 4 runs (97 atoms): 345 to 1,004 s each on 16 vCPUs (AMD EPYC, Intel Xeon)."]}